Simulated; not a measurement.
{"formula": "BaClF", "space_group": "P4/nmm", "property": "sound speeds, the Debye temperature, and rough estimates of the thermal conductivity", "method": {"name": "Christoffel's equation for sound, starting from the crystal as relaxed in PBE", "program": "dft", "run_in": "PBE", "by_quantity": ["Debye temperature, longitudinal speed of sound, transverse speed of sound: PBE, from the elastic constants"], "in_general": "The elastic constants, from strained cells in the ground state's own method, give the speeds and the Debye temperature. Cahill's model gives the conductivity of a glass, and Slack's formula a rough one for the crystal, with no scattering calculated and the anharmonicity guessed from Poisson's ratio. In our test on 51 measured crystals, with r²SCAN's elastic constants, Slack's was typically off by a factor of 2.6, either way. The ground state's own program gives the stresses. Our own scripts fit the elastic constants to them, and apply the published formulas."}, "values": {"longitudinal_sound_speed_of_a_polycrystal_in_km/s": 3.83, "shear_sound_speed_of_a_polycrystal_in_km/s": 2.02, "Debye_mean_of_the_sound_speeds_in_km/s": 2.25, "highest_sound_speed_in_any_direction_in_km/s": 3.91, "lowest_sound_speed_in_any_direction_in_km/s": 1.81, "acoustic_impedance_of_a_polycrystal_in_MRayl": 16.9, "Debye_temperature_from_the_elastic_constants_in_K": 232, "least_lattice_thermal_conductivity_at_300_K_by_Cahill's_model_in_W/(m_K)": 0.5, "lattice_thermal_conductivity_at_300_K_by_Slack's_formula_in_W/(m_K)": 2.2}, "structure": {"origin_choice": 2, "cell": {"a": 4.432, "c": 7.325}, "sites": [["Ba", "2c", 0.25, 0.25, 0.2042], ["Cl", "2c", 0.25, 0.25, 0.6469], ["F", "2a", 0.75, 0.25, 0]], "relaxed_in": "PBE", "starting_structure": "a measured one from the Crystallography Open Database"}, "notes_on_the_results": {"notes": ["Sound, from the elastic constants by the DFT code's PBE: in a polycrystal 3.83 km/s lengthwise and 2.02 in shear, from a bulk modulus of 40.8 GPa, a shear modulus of 18.0 GPa and a density of 4.43 g/cm³. Its acoustic impedance is 16.9 MRayl.", "The three waves' speeds in km/s are 3.91, 2.13 and 2.02 along a; 3.61, 2.02 and 2.02 along c. Over all directions they range from 1.81 to 3.91.", "Debye temperature: 232 K, from a mean speed of 2.25 km/s, which is over the single crystal's directions and weights the slowest waves most.", "Cahill's model gives 0.50 W/(m K) at 300 K for the conductivity that its lattice would have as a glass, which is roughly the least that it could have.", "Slack's formula gives 2.2 W/(m K) at 300 K, for 6 atoms in the primitive cell and a Grüneisen parameter of 1.82, which is only guessed from Poisson's ratio, 0.31. No scattering of phonons was calculated."]}, "run_times": {"this_calculation": ["PBE relaxation in a fixed cell for the elastic constants, 5 runs (6 atoms, 128 k-points): from 3 s (1 step) to 14 s (5 steps) on 4 vCPUs, summing to 43 s."]}}